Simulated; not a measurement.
{"formula": "TaMo2Cr", "space_group": "P4mm", "property": "Bader charges", "method": {"name": "r²SCAN, with Bader's analysis of the density", "program": "our DFT code", "known_error": "In our tests on over 100 crystals, our DFT code's and VASP's mean charges of an element differed by 0.01 e in the median, and by about 0.3 e at most, in perchlorates, where our DFT code's match a calculation with all the electrons."}, "notes": ["Sites are numbered by element in the order of the structure's list, and are given only where an element's atoms differ by 0.05 e or more.", "A Bader charge is not an oxidation state: in a salt it's usually smaller, and in an alloy it also counts how the atoms share the space.", "Our own script averages the atoms' charges, and gives any maximum of the density on a bond between two like atoms of a non-metal or metalloid to those atoms.", "Electrons between the atoms, as in an electride, count as an atom's unless the density has a maximum there.", "The values leave out spin–orbit coupling.", "The remaining notes are on the crystal's structure and ground state.", "r²SCAN puts the magnetic metals Cr, Fe and Co too low in energy beside many of their compounds, so one that has been made can seem unstable, most of all where that element is among its competing phases.", "r²SCAN can give a metal moments that are too large, or that the real one lacks, and can choose the wrong order."], "values": {"mean_charges_e": {"Ta": 0.48, "Mo": -0.22, "Cr": -0.04}, "charges_of_unlike_sites_e": {"Mo1": -0.1, "Mo2": -0.33}, "mean_basin_volumes_Å3": {"Ta": 15.6, "Mo": 16.2, "Cr": 12.7}}, "structure": {"cell": {"a": 3.118, "c": 6.253}, "sites": [["Ta", "1a", 0, 0, 0], ["Mo", "1a", 0, 0, 0.4849], ["Mo", "1b", 0.5, 0.5, 0.7336], ["Cr", "1b", 0.5, 0.5, 0.2479]], "relaxed_in": "r²SCAN", "starting_structure": "a calculated one from the Alexandria database"}, "ground_state": {"method": "r²SCAN", "program": "our DFT code", "energy_above_hull_meV_per_atom": 147, "magnetic_order": "antiferromagnetic"}, "run_times": {"this_property": ["Our DFT code, r²SCAN single point with Bader charges (8 atoms, 726 k-points, spin-polarised): 2.6 min on 4 vCPUs (Intel Xeon)."]}}